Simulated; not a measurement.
{"formula": "Ca3Al2Si2", "space_group": "Immm", "property": "Seebeck coefficient against doping and temperature", "of": {"carriers": "holes"}, "method": {"name": "Boltzmann equation at a constant relaxation time, on HSE06's bands with spin–orbit coupling, as our own script fitted them to its levels and r²SCAN's", "program": "The DFT code and BoltzTraP2 26.3.1", "known_error": "In our tests on five undoped semimetals at 300 K, it had the wrong sign in two, and missed the measured coefficients by 8 to 79 μV/K, while it gave another, Fe₂VAl, a false gap of about 1 eV. In later tests with the DFT code on ScAs and WSi₂, whose bands overlap by over 1 eV, it had the right signs, and missed their small coefficients by up to 7 μV/K. Our only test on a doped crystal whose bands overlap by over 0.1 eV in r²SCAN was Cu₃SbSe₄, which is really a semiconductor, and there it missed measured coefficients by up to 370 μV/K. Our checks add no k-points between the lines that a note describes, so a value can occasionally be off by several times what they show, above all where many bands cross near an edge, as in a supercell."}, "notes": ["Each mass is that of one parabolic band with as many holes and the same conductivity or Seebeck coefficient. Those are of the holes alone, and count the undoped crystal's own among them. The Seebeck mass is null where no such band was found.", "The values without an axis are for grains of all orientations side by side.", "While one sign of carrier conducts, the coefficient depends on how the relaxation time changes with energy, and not on its length. The second set of values has scattering in proportion to the density of states, which in doped crystals missed measurements by more, nearly always falling short, and sometimes had the wrong sign. Among undoped semimetals it had the measured sign in CoSi, NbP, NbAs, TaAs and ScAs, but on r²SCAN's bands not in Fe₂VAl.", "Doping only moves the Fermi level in the static crystal's bands, which is crude at 10²¹ per cm³. Phonon drag and polarons are left out, and whether the crystal can be so doped or so heated isn't calculated."], "caution": "Some of these results are doubtful; see the notes after them.", "values": {"net_doping_per_cm3": [1e+18, 1e+19, 1e+20, 1e+21], "seebeck_coefficient_microvolt_per_K": {"300 K": [0, 0, 0, -3], "600 K": [-1, -1, -1, -5], "900 K": [-2, -2, -2, -6]}, "seebeck_coefficient_with_scattering_by_density_of_states_microvolt_per_K": {"300 K": [-8, -8, -9, -8], "600 K": [-9, -9, -10, -3], "900 K": [-4, -4, -5, -1]}, "seebeck_coefficient_by_axis_microvolt_per_K": {"a": {"300 K": [-4, -4, -4, -11], "600 K": [-9, -9, -10, -18], "900 K": [-15, -15, -16, -23]}, "b": {"300 K": [5, 5, 5, 5], "600 K": [9, 9, 9, 8], "900 K": [13, 13, 12, 10]}, "c": {"300 K": [-5, -5, -5, -17], "600 K": [-13, -14, -15, -31], "900 K": [-27, -27, -28, -38]}}, "conductivity_over_relaxation_time_1e18_per_ohm_m_s": {"300 K": [160, 160, 160, 160], "600 K": [160, 160, 160, 160], "900 K": [160, 160, 160, 150]}, "conductivity_over_relaxation_time_by_axis_1e18_per_ohm_m_s": {"a": {"300 K": [230, 230, 230, 210], "600 K": [230, 230, 230, 200], "900 K": [220, 220, 220, 200]}, "b": {"300 K": [230, 230, 230, 240], "600 K": [230, 230, 230, 240], "900 K": [230, 230, 230, 240]}, "c": {"300 K": [21, 21, 20, 18], "600 K": [20, 20, 20, 17], "900 K": [20, 20, 20, 17]}}, "undoped_seebeck_coefficient_microvolt_per_K": {"300 K": 0, "600 K": -1, "900 K": -2}, "undoped_seebeck_coefficient_with_scattering_by_density_of_states_microvolt_per_K": {"300 K": -8, "600 K": -9, "900 K": -4}, "undoped_seebeck_coefficient_by_axis_microvolt_per_K": {"a": {"300 K": -4, "600 K": -9, "900 K": -15}, "b": {"300 K": 5, "600 K": 9, "900 K": 13}, "c": {"300 K": -5, "600 K": -13, "900 K": -27}}, "undoped_conductivity_over_relaxation_time_1e18_per_ohm_m_s": {"300 K": 160, "600 K": 160, "900 K": 160}, "undoped_conductivity_over_relaxation_time_by_axis_1e18_per_ohm_m_s": {"a": {"300 K": 230, "600 K": 230, "900 K": 220}, "b": {"300 K": 230, "600 K": 230, "900 K": 230}, "c": {"300 K": 21, "600 K": 20, "900 K": 20}}, "undoped_carriers_of_each_sign_per_cm3": {"300 K": 2.9e+21, "600 K": 2.9e+21, "900 K": 2.9e+21}, "fermi_level_below_the_valence_band_top_eV": {"300 K": [0.8, 0.8, 0.81, 0.9], "600 K": [0.79, 0.8, 0.81, 0.9], "900 K": [0.79, 0.79, 0.8, 0.9]}, "conductivity_mass_in_electron_masses": {"300 K": [0.92, 0.92, 0.92, 0.99], "600 K": [0.92, 0.92, 0.93, 1.0], "900 K": [0.93, 0.93, 0.93, 1.0]}, "seebeck_mass_in_electron_masses": {"300 K": [null, null, null, null], "600 K": [0.24, 0.24, 0.24, 0.19], "900 K": [0.23, 0.23, 0.23, 0.19]}, "highest_power_factor_over_relaxation_time_1e10_W_per_m_K2_s": {"300 K": null}, "doping_at_that_power_factor_per_cm3": {"300 K": null}, "seebeck_coefficient_at_that_power_factor_microvolt_per_K": {"300 K": null}, "overlap_of_these_bands_eV": 1.77}, "structure": {"cell": {"a": 4.084, "b": 4.547, "c": 18.457}, "sites": [["Ca", "2a", 0, 0, 0], ["Ca", "4j", 0.5, 0, 0.1864], ["Al", "4i", 0, 0, 0.4314], ["Si", "4j", 0.5, 0, 0.3562]], "relaxed_in": "r²SCAN", "starting_structure": "a measured one from the Crystallography Open Database"}, "ground_state": {"method": "r²SCAN", "program": "dft", "energy_above_hull_meV_per_atom": 6, "magnetic_order": "none"}, "notes_on_the_results": {"notes": ["The bands are r²SCAN's, corrected by a fit to HSE06's own levels at 56 k-points. Near the edges the fit misses a point that is left out of it by about 5 meV, on average.", "The bands have an overlap of 1.77 eV. A narrow gap or an overlap can change much with the method, and these results with it.", "Within 0.3 eV of their top, the valence bands have maxima at a point near k = (0.14, 0.07, 0) (4 valleys). Here k is in the reciprocal axes of the conventional cell. Valleys with a barrier of under 15 meV between them count as one. Where two bands cross, the interpolation can make the crossing look like a valley.", "The sums count the calculated bands' states within 1.2 eV of the band edges, with BoltzTraP2's limit on the Fermi function's argument (fd._FD_XMAX) set to 60. For the second set, our script finds the mean squared velocity at each energy in bins of 0.005 meV, on up to eight randomly shifted k-meshes.", "BoltzTraP2 interpolated the bands from 2,519 k-points that symmetry leaves distinct, and misses further points in and around the overlap by about 2 meV. The crystal's lattice planes lie up to 9.2 Å apart, so each k-point near a band edge was put on a line of 12 across the zone, at right angles to those planes. As a check, the sums were repeated with lines of half as many, and with a Fourier series that is smoother from one line to the next, and on a coarser mesh of the interpolated bands, each time with other random shifts. That changes the given tables of Seebeck coefficients and conductivities by 2% or less, with a coefficient's size taken as at least 86 μV/K and at most 500. Any that it changes by over 5%, or doesn't give, is null, as is an axis's coefficient wherever its conductivity is. So is any mass or power factor that rests on one, or itself changes by over 10%, or whose best doping isn't settled.", "If the real crystal has a gap, even HSE06 may leave it too narrow or closed, since the structure was relaxed without one, which can move the bonds that set it.", "The undoped crystal's own electrons and holes change the coefficient by 10 μV/K or more up to 10²¹ per cm³ at 300 K, up to 10²¹ at 600 K and up to 10²¹ at 900 K, and the second set's often at heavier doping and lower temperature too. Those values, of which some even have their sign reversed, hang on the overlap, and on giving electrons and holes the same relaxation time.", "The undoped values hang on the overlap, and the coefficient above all on the assumption that electrons and holes have the same relaxation time.", "The highest power factor is sought among the dopings of 10¹⁷ to 10²¹ per cm³ that give the coefficient the carriers' own sign, and leave the Fermi level within 0.5 eV of the overlap. At 600 and 900 K there is no such doping."]}, "run_times": {"this_property": ["r²SCAN+SOC single point with band energies, 17 runs (7 atoms, 320 k-points): from 12 s (bands at 17 k-points) to 67 s (bands at 241 k-points) on 16 vCPUs, summing to 10 min.", "Gaussian-process model of a hybrid's correction to the bands, 3 runs: 1 s each on 4 vCPUs (Intel Xeon), summing to 3 s.", "HSE06+SOC single point with band energies, 2 runs (7 atoms, 64 k-points, light settings): 5.8 min (bands at 17 k-points) and 7.2 min (bands at 22 k-points) on 16 vCPUs (AMD EPYC).", "BoltzTraP2, band interpolation and Boltzmann transport (7 atoms, 10 bands, 2,519 irreducible k-points): 2.4 min on 16 vCPUs (AMD EPYC).", "BoltzTraP2, band interpolation and Boltzmann transport, 3 runs (7 atoms, 10 bands): from 78 s to 2.7 min (both of those: 2,519 irreducible k-points) on 4 vCPUs (AMD EPYC), summing to 6.0 min.", "BoltzTraP2, band interpolation and search for valleys (7 atoms, 10 bands, 839 irreducible k-points): 34 s on 4 vCPUs (AMD EPYC).", "Together these used 7.3 vCPU-hours."]}}